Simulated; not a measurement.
{"formula": "Cr4SnGeN2", "space_group": "P-6m2", "property": "Bader charges", "method": {"name": "r²SCAN, with Bader's analysis of the density", "program": "our DFT code", "known_error": "In our tests on over 100 crystals, our DFT code's and VASP's mean charges of an element differed by 0.01 e in the median, and by about 0.3 e at most, in perchlorates, where our DFT code's match a calculation with all the electrons."}, "notes": ["A Bader charge is not an oxidation state: in a salt it's usually smaller, and in an alloy it also counts how the atoms share the space.", "Our own script averages the atoms' charges, and gives any maximum of the density on a bond between two like atoms of a non-metal or metalloid to those atoms.", "Electrons between the atoms, as in an electride, count as an atom's unless the density has a maximum there.", "The values leave out spin–orbit coupling.", "The remaining notes are on the crystal's structure and ground state.", "r²SCAN can give a metal moments that are too large, or that the real one lacks, and can choose the wrong order.", "r²SCAN's large moments on Cr made several metals' volumes over 5% too large in our tests.", "r²SCAN puts the magnetic metals Cr, Fe and Co too low in energy beside many of their compounds, so this crystal's energy above the hull may be too high."], "structure": {"cell": {"a": 3.061, "c": 12.484}, "sites": [["Cr", "2g", 0, 0, 0.3441], ["Cr", "2h", "1/3", "2/3", 0.1801], ["Sn", "1a", 0, 0, 0], ["Ge", "1d", "1/3", "2/3", 0.5], ["N", "2i", "2/3", "1/3", 0.2533]], "relaxed_in": "r²SCAN", "starting_structure": "a calculated one from the Open Quantum Materials Database"}, "values": {"mean_charges_e": {"Cr": 1.12, "Sn": -0.51, "Ge": -0.73, "N": -1.62}, "mean_basin_volumes_Å3": {"Cr": 9.8, "Sn": 22.3, "Ge": 19.2, "N": 10.3}}, "ground_state": {"method": "r²SCAN", "program": "our DFT code", "energy_above_hull_meV_per_atom": 120, "magnetic_order": "antiferromagnetic"}, "run_times": {"this_property": ["Our DFT code, r²SCAN single point with Bader charges (8 atoms, 1,024 k-points, spin-polarised): 17 s on 16 vCPUs (AMD EPYC)."]}}